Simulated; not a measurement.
{"formula": "Sr2IrPtAl4", "space_group": "Amm2", "property": "optical response and colour of a metal", "method": {"name": "r²SCAN", "program": "dft", "known_error": "In our tests on 21 metals, its reflectance near 633 nm missed the measured one by 4 percentage points in the median, but by 19 to 28 in copper, TiN and AuAl₂, and in an earlier test by 38 in VN."}, "notes": ["The spectrum is that of independent particles, without local fields or spin–orbit coupling. The free electrons' damping isn't calculated, but taken as 0.1 eV. The transitions between bands are smeared by 0.1 eV, and their lifetimes, which would smooth peaks and dips, are left out.", "A reflectance is a flat surface's at normal incidence, and the colour is that of its mirror reflection in daylight. They and ε are means over polarisations. The film is free-standing and has that mean ε, and the sunlight is AM1.5G. The sphere is far smaller than the wavelength, and a value for a range is a mean over photon energy. The dip is the lowest clear local minimum from 390 to 750 nm, and its place is only rough.", "The lowest plasmon is taken as the first energy at which ε₁ rises through zero with an ε₂ under 2, or under 5 if that zero is sharp. The strongest peak of energy loss can lie far higher. Over 8 eV ε₁ often grazes zero, so the plasmon can be many eV wide, and another zero could have counted. Its energy hasn't been tested against measurement."], "structure": {"cell": {"a": 7.336, "b": 4.227, "c": 11.506}, "sites": [["Sr", "2a", 0, 0, 0], ["Sr", "2b", 0.5, 0, 0.0972], ["Ir", "2a", 0, 0, 0.267], ["Pt", "2b", 0.5, 0, 0.829], ["Al", "4c", 0.1849, 0, 0.7323], ["Al", "4c", 0.3088, 0, 0.364]], "relaxed_in": "r²SCAN", "starting_structure": "a calculated one from the Open Quantum Materials Database"}, "values": {"unscreened_plasma_energy_of_free_electrons_eV": 4.04, "least_unscreened_plasma_energy_over_polarisations_eV": 2.7, "polarisation_of_plasmon_and_onset": "along b", "lowest_plasmon_eV": 13.78, "interband_onset_eV": null, "reflectance_percent": {"450 nm": 37, "550 nm": 49, "633 nm": 59, "650 nm": 60}, "permittivity_at_633_nm": {"ε1": -5.9, "ε2": 8.7}, "dip_in_reflectance": {"wavelength_nm": 400, "reflectance_percent": 34}, "interband_ε2": {"0.5 eV": 47, "0.75 eV": 38, "1 eV": 26, "1.25 eV": 21, "1.5 eV": 18, "2 eV": 8.1, "3 eV": 6.9, "5 eV": 5.0}, "plasmonic_quality_−ε1/ε2_at_633_nm": 0.68, "colour_CIELAB": {"L*": 76, "a*": 3, "b*": 14, "C*": 14}, "sunlight_absorbed_by_an_opaque_piece_percent": 43, "daylight_through_a_10_nm_film_percent": 46, "width_of_hyperbolic_range_eV": 0.0, "absorption_of_a_small_sphere_in_water_um2_per_um3": {"400 to 700 nm": 28, "700 to 1350 nm": 6.7}, "mean_interband_ε2_from_800_to_2500_nm": 29}, "ground_state": {"method": "r²SCAN", "program": "dft", "energy_above_hull_meV_per_atom": 0, "magnetic_order": "none"}, "notes_on_the_results": {"notes": ["The free electrons' plasma energy is 4.04 eV (4.3 along a, 4.8 along b and 2.7 along c). The plasmon is given for light polarised along b, where the crystal conducts best. That polarisation's ε₁ first rises through zero at 3.05 eV, but with an ε₂ of 6.4 that is too damped to count as a plasmon. The lowest zero that is sharp, or has little loss, is the plasmon at 13.78 eV.", "Up to 8 eV, the mean ε₂ of the transitions between bands has a local peak of 8.4 at 3.7 eV. For light polarised along b, the ε₂ of the transitions between bands is already over 1 at 0.3 eV, the lowest energy that is looked at, so no onset is given. A clear window, in which it stays under 1 just above the plasmon, is looked for only where the plasmon lies under 5 eV.", "At 633 nm, by axis, ε is −6.2 + 8.7i along a, −13 + 7.0i along b and 1.4 + 10i along c. Depending on the polarisation, it reflects 59% along a, 79% along b and 40% along c, a contrast of 39 points.", "The absorption of a small sphere of it in water has no strong, clear peak between 0.5 and 5 eV, but rises to 76 μm² per μm³ by 5 eV. The sphere's plasmon needs ε₁ near −3.5 and a small ε₂.", "From 3.61 eV to 7.21 eV, ε₁ is negative for one polarisation and positive for another, and that is the widest of several such stretches. But to count as hyperbolic it has to be larger in size than ε₂ in both, and no such range is 0.05 eV wide. Within that stretch it comes nearest at 5.17 eV, where ε is −1.7 + 4.2i along a, 0.11 + 6.2i along b and 1.9 + 4.6i along c."]}, "run_times": {"this_property": ["r²SCAN single point with independent-particle optics (8 atoms, 320 k-points, 71 empty bands): 40 min on 4 vCPUs (AMD EPYC)."]}}